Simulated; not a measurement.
{"formula": "La5Sn3Cl", "space_group": "P6_3/mcm", "property": "relaxed structure and formation energy", "method": {"name": "r²SCAN", "program": "dft", "known_error": "On alloys and other crystals with few anions or none in our tests, it missed measured formation enthalpies by 0.05 eV per atom and volumes by 1.5% on average. Its competing phases and elements may have used one too. Put on one zero, their energies agreed within 0.13 meV per atom in nine of ten, but about one magnetic run in fifty ended in another state."}, "notes": ["A learned potential took the relaxation's first steps, and DFT finished it. No distortion of lower symmetry was looked for, except any that an order of spins or orbitals brings, so the crystal may be unstable against one.", "The values with spin–orbit coupling rest on a further run, with no atom moved and the spins started along c. All the others leave it out.", "The hull is built from a list of measured and predicted phases of these elements, in the same method. Most of those were relaxed by a learned potential and then loosely by DFT, which in a few left the potential's cell as it was.", "The states at the Fermi level are averaged over about 0.1 eV.", "A label such as La1 counts that element's sites, in the structure's order.", "The formation energy is relative to double hcp La, grey Sn and Cl₂ molecules.", "Our list of phases has no other structure of this formula, so none was compared.", "r²SCAN can give a metal moments that are too large, or that the real one lacks, and can choose the wrong order."], "structure": {"cell": {"a": 9.655, "c": 6.976}, "sites": [["La", "4d", "1/3", "2/3", 0], ["La", "6g", 0.2635, 0, 0.25], ["Sn", "6g", 0.6128, 0, 0.25], ["Cl", "2b", 0, 0, 0]], "relaxed_in": "r²SCAN", "before_relaxation": {"source": "a measured one from the Crystallography Open Database", "space_group": "P6_3/mcm", "cell": {"a": 9.603, "c": 6.89}, "sites": [["La", "4d", "1/3", "2/3", 0], ["La", "6g", 0.2606, 0, 0.25], ["Sn", "6g", 0.6115, 0, 0.25], ["Cl", "2b", 0, 0, 0]]}}, "values": {"formation_energy_eV_per_atom": -1.228, "energy_above_hull_meV_per_atom": 0, "cohesive_energy_eV_per_atom": 4.64, "band_gap_eV": 0.0, "states_at_fermi_level_per_eV_per_atom": 0.42, "unenhanced_sommerfeld_coefficient_mJ_per_K2_per_mol_of_atoms": 0.99, "density_g_per_cm3": 6.4, "volume_Å3_per_atom": 31.29, "magnetic_order": "ferromagnetic", "kind_of_order_is_decided_in_this_method": true, "net_moment_μB_per_formula_unit": 1.99, "formation_energy_with_spin_orbit_eV_per_atom": -1.23, "band_gap_with_spin_orbit_eV": 0.0, "states_at_fermi_level_with_spin_orbit_per_eV_per_atom": 0.43, "dimensions_of_bonding": 3, "is_polar": false, "nearest_neighbours_Å": {"La–Cl": 3.08, "La–Sn": 3.31}, "neighbours": {"La1": "6 Sn at 3.46 Å and 8 La (2 at 3.49 and 6 at 4.00 Å)", "La2": "2 Cl at 3.08 Å, 5 Sn (2 at 3.31, 1 at 3.37 and 2 at 3.69 Å) and 4 La at 4.00 Å", "Sn": "9 La at 3.31 to 3.69 Å", "Cl": "6 La at 3.08 Å [ClLa₆ octahedron]"}, "lowest_mixture_of_other_formulas": [{"formula": "La5Sn3", "space_group": "I4/mcm", "share_of_atoms": 0.593, "formation_energy_eV_per_atom": -0.832, "structure_is_from": "the Materials Project"}, {"formula": "La4Sn3", "space_group": "I-43d", "share_of_atoms": 0.259, "formation_energy_eV_per_atom": -0.931, "structure_is_by_analogy": true}, {"formula": "LaCl3", "space_group": "P6_3/m", "share_of_atoms": 0.148, "formation_energy_eV_per_atom": -2.794, "structure_is_from": "the Materials Project"}], "energy_above_that_mixture_meV_per_atom": -79}, "measured": ["Measured at an unlisted temperature: a = 9.603 Å and c = 6.890 Å (Zheng et al., Journal of Alloys and Compounds 347, 79, 2002; COD 1532437). The relaxed volume is 2.4% larger. In the measured cell, the relaxed fractional coordinates put every atom within 0.03 Å of its measured place.", "Measured: volume 30.57 Å³/atom (diffraction)."], "notes_on_the_results": {"notes": ["The relaxed crystal is itself among the listed phases, one from the Materials Project, and the Materials Project or the COD lists a sample in its space group."]}, "run_times": {"relaxation_and_ground_state": ["r²SCAN single point, 2 runs (18 atoms): 18 s (96 k-points, light settings) and 43 s (36 k-points, spin-polarised) on 4 vCPUs (AMD EPYC).", "r²SCAN single point, 12 runs (spin-polarised): from 15 s (18 atoms, 96 k-points, light settings) to 7.4 min (36 atoms, 105 k-points) on 16 vCPUs (AMD EPYC), summing to 16 min.", "r²SCAN relaxation, 2 runs (spin-polarised): 44 s (18 atoms, 96 k-points, 5 steps) and 95 s (36 atoms, 40 k-points, 4 steps) on 16 vCPUs (AMD EPYC).", "r²SCAN single point, 2 runs (18 atoms, 96 k-points, spin-polarised, light settings): 93 s to 1.9 min each on 16 vCPUs (AMD EPYC).", "r²SCAN single point with band energies (18 atoms, 175 k-points, bands at 68 k-points, spin-polarised): 70 s on 16 vCPUs (AMD EPYC).", "r²SCAN single point with density of states (18 atoms, 45 k-points, 360-point k-mesh for the density of states, spin-polarised): 36 s on 16 vCPUs (AMD EPYC).", "r²SCAN+SOC single point with density of states (18 atoms, 45 k-points, 360-point k-mesh for the density of states): 8.1 min on 16 vCPUs (AMD EPYC).", "Together these used 8.5 vCPU-hours."]}}